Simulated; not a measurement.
{"formula": "Mo2Ru3Ga", "space_group": "P4/mmm", "property": "Mössbauer parameters", "of": {"nucleus": "99Ru"}, "method": {"name": "r²SCAN", "program": "dft", "known_error": "In our tests its isomer shifts missed 11 measured ones by 0.06 mm/s on average, of a range of 1.9."}, "notes": ["The parameters are for atoms at rest. Velocities are for the γ ray of 89.4 keV. The coupling is eQVzz, for the excited level's tabulated quadrupole moment Q of +231 mb (Stone, IAEA, INDC(NDS)-0833, 2021). A site's number counts its element's sites in the structure's order.", "The isomer shift is against Ru metal, from the density at the nucleus by a straight line that is fitted to the measured shifts of 11 sites. Four of those are complex ions, which we calculated in salts of our own choice. We haven't compared this nucleus's calculated couplings with measured ones."], "structure": {"cell": {"a": 2.887, "c": 10.241}, "sites": [["Mo", "2g", 0, 0, 0.1771], ["Ru", "1c", 0.5, 0.5, 0], ["Ru", "2h", 0.5, 0.5, 0.3439], ["Ga", "1b", 0, 0, 0.5]], "relaxed_in": "r²SCAN", "starting_structure": "a calculated one from the Alexandria database"}, "values": {"sites": {"Ru1": {"isomer_shift_mm_per_s": 0.03, "quadrupole_coupling_mm_per_s": 0.44, "Vzz_1e21_V_per_m2": 5.62, "asymmetry": 0, "Vzz_axis": "along c"}, "Ru2": {"isomer_shift_mm_per_s": -0.2, "quadrupole_coupling_mm_per_s": 0.3, "Vzz_1e21_V_per_m2": 3.81, "asymmetry": 0, "Vzz_axis": "along c"}}, "mean_isomer_shift_mm_per_s": -0.13}, "ground_state": {"method": "r²SCAN", "program": "dft", "energy_above_hull_meV_per_atom": 85, "magnetic_order": "none"}, "notes_on_the_results": {"notes": ["By Löwdin's projections, Ru1's d orbitals hold 7.25 electrons, and dxy + dx²−y² − (dxz + dyz)/2 − dz² is 0.00, with z along the axis of Vzz; Ru2's d orbitals hold 7.38 electrons, and dxy + dx²−y² − (dxz + dyz)/2 − dz² is +0.02, with z along the axis of Vzz. These counts move charge from anions to cations, so they compare only between sites with like neighbours, and to about 0.03 electron. A positive imbalance makes Vzz more positive, but uneven p orbitals, which aren't counted, often outweigh it."]}, "run_times": {"this_property": ["r²SCAN single point with electric field gradients (6 atoms, 4,704 k-points): 8 s on 16 vCPUs (AMD EPYC).", "r²SCAN single point with electric field gradients (6 atoms, 2,312 k-points): 30 s on 4 vCPUs (Intel Xeon).", "r²SCAN single point (6 atoms, 1,014 k-points): 23 s on 4 vCPUs (Intel Xeon).", "Together these used 5.7 vCPU-minutes."]}}